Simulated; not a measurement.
{"formula": "PdTi2S4", "space_group": "C2/m", "property": "electron–phonon coupling and superconductivity", "method": {"name": "Harmonic phonons and their coupling to the electrons by linear response in r²SCAN, without spin–orbit coupling, and then the isotropic Eliashberg equations, with an assumed μ* of 0.13, the conventional value (arXiv:cond-mat/9604124), which we take at the phonons' root mean square energy", "program": "dft", "known_error": "In our tests on 39 superconductors it gave 0.3 to 5.5 times the measured transition temperature, and typically 1.3 times, on 20 its λ was typically 1.5 times the value inferred from experiment, and a few metals that hardly superconduct, or don't, got transitions of up to 12 K."}, "notes": ["The mesh of phonons stands for a supercell 12 Å wide. The electrons' smearing of 0.4 eV, with which the phonons were calculated, can hide a weak charge-density wave. For the sums over the Fermi surface, the phonons and their coupling were interpolated onto a much denser mesh.", "The anisotropic transition temperature is from equations that let the gap vary over the Fermi surface, and follow the density of states away from the Fermi level.", "A transition temperature of zero means that none was found down to 0.1 K."], "caution": "Some of these results are doubtful; see the notes after them.", "values": {"electron_phonon_coupling_lambda": 0.32, "lambda_by_the_element_that_moves": {"Pd": 0.12, "Ti": 0.07, "S": 0.13}, "three_lowest_branches_share_of_lambda_percent": 44, "most_strongly_coupled_share_of_the_zone_that_gives_half_of_lambda_percent": 30, "superconducting_temperature_K": 0.0, "superconducting_temperature_at_other_mu_star_K": {"0.10": 0.11, "0.16": 0}, "superconducting_temperature_anisotropic_K": 0.11, "sommerfeld_coefficient_with_phonon_enhancement_mJ_per_K2_per_mol_of_formula_units": 4.8, "states_of_both_spins_at_fermi_level_per_eV_per_atom": 0.22, "plasma_energy_eV": 2.0, "root_mean_square_fermi_speed_1e6_m_per_s": 0.35, "coupling_weighted_logarithmic_mean_phonon_energy_meV": 16, "coupling_weighted_root_mean_square_phonon_energy_meV": 23, "lambda_times_mean_square_phonon_energy_meV2": 170, "phonon_energy_below_which_half_of_lambda_lies_meV": 15, "highest_phonon_energy_meV": 48}, "structure": {"cell": {"a": 13.32, "b": 3.446, "c": 5.948, "beta": 116.48}, "sites": [["Pd", "2a", 0, 0, 0], ["Ti", "4i", 0.2553, 0, 0.2507], ["S", "4i", 0.1288, 0, 0.7968], ["S", "4i", 0.367, 0, 0.6999]], "relaxed_in": "r²SCAN", "starting_structure": "a calculated one from the Alexandria database"}, "ground_state": {"method": "r²SCAN", "program": "dft", "energy_above_hull_meV_per_atom": 7, "magnetic_order": "none"}, "notes_on_the_results": {"notes": ["With an eighth of the points on the mesh for the Fermi surface, λ comes out within 1%. The full mesh's density of states is within 3% of the converged one. The phonons' own mesh wasn't refined. The phonons were calculated directly at none of the wavevectors that would double the primitive cell, so an instability there could be missed."]}, "run_times": {"this_property": ["r²SCAN single point (7 atoms, 80 k-points): 5 s on 4 vCPUs (Intel Xeon).", "r²SCAN single point (7 atoms, 784 k-points): 5 s on 16 vCPUs (AMD EPYC).", "r²SCAN relaxation (7 atoms, 384 k-points, 2 steps): 6 s on 16 vCPUs (Intel Xeon).", "r²SCAN DFPT electron–phonon coupling with its ground state, Boltzmann resistivity and Eliashberg equations (7 atoms, 405 k-points, 15-point q-mesh, 7,680-point fine k- and q-mesh): 63 min on 60 vCPUs (Intel Xeon).", "Together these used 63 vCPU-hours."]}}